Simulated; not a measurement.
{"formula": "Sr3Zn6Sn5", "space_group": "Pmmn", "property": "Mössbauer parameters", "of": {"nucleus": "119Sn"}, "method": {"name": "r²SCAN", "program": "dft", "known_error": "In our tests its isomer shifts missed 27 measured ones by 0.12 mm/s on average, and its splittings were typically a quarter off, and too large for tin(II)."}, "notes": ["The parameters are for atoms at rest. Velocities are for the γ ray of 23.87 keV. The splitting has the sign of eQVzz, for the excited level's tabulated quadrupole moment Q of −132 mb (Stone, IAEA, INDC(NDS)-0833, 2021). A site's number counts its element's sites in the structure's order.", "The isomer shift is against CaSnO₃ or SnO₂, from the density at the nucleus by a straight line that is fitted to the measured shifts of 27 sites. How well it ranks similar crystals hasn't been tested.", "Spin–orbit coupling is left out, which can move the gradients at and beside Sn. In our tests it moved some heavy elements' by next to nothing, and Bi's in Bi₂Se₃ by over half."], "caution": "The crystal's structure or ground state is in some doubt; see the notes after the results.", "values": {"sites": {"Sn1": {"isomer_shift_mm_per_s": 2.07, "quadrupole_splitting_mm_per_s": -0.21, "Vzz_1e21_V_per_m2": 2.53, "asymmetry": 0.38, "Vzz_axis": "along a"}, "Sn2": {"isomer_shift_mm_per_s": 2.2, "quadrupole_splitting_mm_per_s": 1.43, "Vzz_1e21_V_per_m2": -16.0, "asymmetry": 0.68, "Vzz_axis": "along c"}, "Sn3": {"isomer_shift_mm_per_s": 1.85, "quadrupole_splitting_mm_per_s": -0.17, "Vzz_1e21_V_per_m2": 1.91, "asymmetry": 0.56, "Vzz_axis": "along c (towards a neighbouring Zn)"}}, "mean_isomer_shift_mm_per_s": 2.03}, "structure": {"origin_choice": 2, "cell": {"a": 4.456, "b": 13.315, "c": 11.489}, "sites": [["Sr", "2a", 0.25, 0.25, 0.2427], ["Sr", "4e", 0.25, 0.5856, 0.2536], ["Zn", "2b", 0.25, 0.75, -0.0028], ["Zn", "2b", 0.25, 0.75, 0.5142], ["Zn", "4e", 0.25, 0.0873, 1.0013], ["Zn", "4e", 0.25, 0.5796, 0.6272], ["Sn", "2a", 0.25, 0.25, 0.8593], ["Sn", "4e", 0.25, 0.1098, 0.513], ["Sn", "4e", 0.25, 0.58, 0.8612]], "relaxed_in": "r²SCAN", "starting_structure": "a calculated one from the Alexandria database"}, "ground_state": {"method": "r²SCAN", "program": "dft", "energy_above_hull_meV_per_atom": 54, "magnetic_order": "none"}, "notes_on_the_results": {"notes": ["At Sn1, a coarser mesh of k-points changes the quadrupole splitting by 0.01 mm/s.", "By Löwdin's projections, Sn1's valence shell holds 1.51 s and 3.54 p electrons, of which the p orbital along the axis of Vzz holds 1.16 electrons, and the two across it 1.19 each on average; Sn2's valence shell holds 1.61 s and 3.30 p electrons, of which the p orbital along the axis of Vzz holds 1.23 electrons, and the two across it 1.04 each on average; Sn3's valence shell holds 1.50 s and 3.68 p electrons, of which the p orbital along the axis of Vzz holds 1.24 electrons, and the two across it 1.22 each on average. These counts move charge from anions to cations, so they compare only between sites with like neighbours, and to about 0.03 electron. In our tests an imbalance of under 0.2 electron followed the gradient poorly. In a few test crystals an s electron was worth about +3.6 mm/s of shift, and a p electron −0.4.", "The remaining notes are on the crystal's structure and ground state.", "The crystal's relaxation moved far from the starting structure."]}, "run_times": {"this_property": ["r²SCAN single point with electric field gradients, 2 runs (28 atoms): 16 s (84 k-points) and 69 s (162 k-points) on 16 vCPUs.", "r²SCAN single point (28 atoms, 144 k-points): 40 s on 16 vCPUs (AMD EPYC).", "Together these used 33 vCPU-minutes."]}}